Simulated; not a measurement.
{"formula": "TlBr", "space_group": "Pm-3m", "property": "the elastic constants, and the bulk, shear and Young's moduli", "method": {"name": "small strains, starting from the crystal as relaxed in SCAN", "program": "VASP 6.6.1", "run_in": "SCAN", "as_run": ["VASP strained the relaxed crystal, in SCAN."], "in_general": "The cell is strained slightly along each independent direction, its atoms are relaxed, and the elastic constants are read from the stresses, in the ground state's own method and magnetic order. The moduli are Hill's means for a dense polycrystal at 0 K. They say how a perfect crystal gives at first, and nothing of when it yields or breaks. Our DFT code, VASP or ABINIT gives the forces and stresses, and our own scripts fit the constants to them. Outside our DFT code they also relax the atoms, and they correct VASP's stress for its cutoff."}, "notes": ["VASP strained the relaxed crystal, in SCAN."], "values": {"bulk_modulus_in_GPa": 26, "shear_modulus_in_GPa": 11, "Young's_modulus_in_GPa": 28}, "structure": {"cell": {"a": 3.976}, "sites": [["Tl", "1a", 0, 0, 0], ["Br", "1b", 0.5, 0.5, 0.5]], "relaxed_in": "SCAN", "starting_structure": "a measured one from the Crystallography Open Database"}, "notes_on_the_results": {"notes": ["Elastic constants in GPa (atoms relaxed under strains of about 1%): C₁₁ = 45.5, C₁₂ = 16.7, C₄₄ = 8.6.", "A polycrystal, by Hill's mean: bulk modulus 26.3 GPa, shear modulus 10.6 GPa, Young's modulus 28.1 GPa, Poisson's ratio 0.32."]}, "run_times": {"this_calculation": ["The learned potential PET-OMat, finite-difference Hessian to precondition DFT's relaxation, 2 runs (2 atoms): 1 s each on 4 vCPUs (AMD EPYC).", "VASP, SCAN relaxation in a fixed cell for the elastic constants, 2 runs (2 atoms, 250 k-points, 1 step): 29 s each on 4 vCPUs (Intel Xeon).", "Together these used 4.0 vCPU-minutes."]}}